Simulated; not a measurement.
{"defect": "Ga in place of Al", "place": "5.1 Å into the amorphous Al₂O₃ from interface 1, amorphous InGaZnO₄ under amorphous Al₂O₃", "stack": "amorphous Al₂O₃ on amorphous InGaZnO₄", "series": ["Ga on the Al site of amorphous Al₂O₃ in a stack of amorphous Al₂O₃ on amorphous InGaZnO₄, by its depth at interface 1, amorphous InGaZnO₄ under amorphous Al₂O₃"], "model": "The clean cell has 270 atoms and is 11.0 × 11.0 Å in the plane. It repeats 14 Å of amorphous InGaZnO₄ and 11 Å of amorphous Al₂O₃, with no vacuum. The periodic stack has 14 Å of amorphous InGaZnO₄ and 11 Å of amorphous Al₂O₃, with two abrupt interfaces and no hydrogen. Both glasses were melted and quenched together, with walls to keep their cations from mixing, on the learned potential NEP89, and then annealed on the learned potential PET-MAD, while a restraint kept the layers from polarising along the normal. This one was chosen from 8 that r²SCAN relaxed, by their energies, gaps, built-in fields and odd coordinations. r²SCAN aged it by keeping whichever of 630 local disturbances lowered it, and relaxed its atoms and its period at a fixed area. The disorder of so small a cell leaves a built-in field of about 0.4 V/nm in the amorphous InGaZnO₄, in r²SCAN. It is one model of many possible local structures.", "method": "Plane-wave PAW DFT in our DFT code, with waves that fade out about a cutoff of 510 eV and end at 561, the one k-point (¼, ¼, ¼) and 0.01 eV of Gaussian smearing. The meta-GGA r²SCAN and the screened hybrid HSE06 each relaxed all the atoms, at a fixed lattice. The learned potential PET-MAD, which knows no charge, relaxed 40 starts near this site and proposed 8 forms. Rough neutral single points, and then the relaxed states' orbitals, suggested which charges could be stable with the Fermi level between about 0.0 and 4.2 eV on HSE06's scale below. No charge past ±4 was tried, nor past ±2 in a cell that differs from the clean one only by an O atom or an added H. r²SCAN relaxed the likeliest forms, and some that were built by rule, with the charge +2, +1, 0 or −1. In each charge that it held, it also relaxed any new form among the lowest two that another learned potential found from those forms and 32 or more distortions. That search had two rounds, whose starts and forms are counted together, repeats included. The second had more and other distortions, and handed up to twice as many forms to r²SCAN. HSE06 relaxed the lowest of them and further starts, with the charge 0 or −1. Each charge's lowest state was then solved again, in every functional, with a free spin and a search for lower electronic states. A charge counts only if it stays at the defect. Its periodic images are removed by this study's own solution of Komsa and Pasquarello's model, with a Gaussian charge and a fitted dipole between layers of calculated permittivity, lined up at the far atoms. As a check, HSE06 relaxed each state again in a cell of twice the area, without that search. A layer's band edges are calculated apart, in the same functional on a k-mesh, and lined up by the potential at its inner atoms. They are the bulk material's, and lack a thin layer's confinement, though a monolayer's are those of the lone sheet. A crystal's have r²SCAN's shift from spin–orbit coupling, which nothing else has, and a glass's lie in the tails of its bands. No energy has vibrations or temperature.", "known_errors": "Against 10 measured levels of dangling bonds at Si and SiC under SiO₂, HSE06 was 0.58 eV off on average (28% of the gap). That failed our check, as it did no better between like cases than predicting no change. On Si its +1/0 levels were on average 0.31 eV too low (28%), and its 0/−1 levels 0.13 eV too high (12%). On SiC those of a C adatom over a second-layer C, which may not be the measured centre, were 2.01 eV too high (62%). Against 46 measured levels of main-group defects in bulk crystals, placed in the middle of such stacks' channels, HSE06 gave a value for 43, and was 0.13 eV off on average (7% of the gap). That missed our marks, but beat predicting no change between like cases. Against 24 measured levels of transition metals placed likewise, HSE06 was 0.18 eV off on average (13% of the gap). That passed our check. Against 9 measured levels in insulators, which are less surely assigned, HSE06 gave a value for 7, and was 0.54 eV off on average (8% of the insulator's calculated gap), mostly too low. That missed our marks, but beat predicting no change between like cases. Against 36 measured valence offsets at insulators, HSE06 was 0.73 eV off on average (36% of their size), mostly too low. That missed our marks, but beat predicting no change between like cases. HSE06's isotropic hyperfine couplings were a median of 22% from 9 measured ones. That missed our marks, but beat predicting no change between like cases. This stack's HSE06 barrier for holes from amorphous InGaZnO₄ into amorphous Al₂O₃, as a mean over its interfaces, is 1.21 eV (127%) under one laboratory's measurement, and has the opposite sign, so which side's band edge is the higher is probably wrong here. A 4×4 k-mesh moved r²SCAN's formation energies of seven defects by up to 0.03 eV (about 1%) in a stack on Si that is 12 Å wide, and a Si vacancy's by 0.18 eV (about 5%) in one of 11 Å. The search for forms had one round unless the method says two, and it can miss a lower one, above all in a glass. After one round, a harder search put some charge over 0.1 eV lower in r²SCAN in 18 of 70 random defects, by 0.55 eV on average (19% of those formation energies) and up to 1.3. After two, a third round did so in 8 of 50 others, by 0.47 eV on average (23% of those formation energies) and up to 1.0. A state with fewer than two unpaired electrons had our DFT code's light search for lower electronic states, and its standard one lowered none of 180 such states. In 139 defects, VASP's r²SCAN levels on the same structures differed by 0.02 eV on average (0.8% of the first layer's HSE06 gap).", "notes": ["None of the other charges that were tried gave HSE06 a deep level in that range. This cell can't show a shallow level.", "The defect may have further levels in its own layer's wider gap, since a charge whose orbital lies in the bands of amorphous InGaZnO₄ can't be kept on it here.", "In HSE06 the valence band of amorphous Al₂O₃ reaches into the gap of amorphous InGaZnO₄, to 0.21 eV, so a level or a Fermi level under that lies in that band."], "conventions": "Edges, levels and orbitals count from each functional's own valence edge of amorphous InGaZnO₄, where that layer comes nearest to the defect. A formation energy has the Fermi level there, and exchanges atoms with α-Ga and fcc Al. A solid element has its r²SCAN structure, a dense k-mesh, and no spin unless it's Cr, Mn, Fe, Co or Ni. A hybrid's energy for a metal is a doubtful zero, as the program often warned there of an unstable state, and its search lowered Co and Ni by 0.1 to 0.3 eV an atom. Atoms keep their numbers in the clean stack. The near atoms' places count from the defect's centre, with z across the layers. Each is at its periodic image nearest that, so a bond may cross the cell's edge. An IAO charge is an atom's charge in our DFT code's intrinsic atomic orbitals.", "the_site_in_the_clean_stack_in_HSE06": {"atoms": [{"atom": "Al189", "bonds_angstrom": ["O 1.775", "O 1.782", "O 1.855", "O 1.868", "O 1.896"], "iao_charge": 1.31}]}, "band_edges_eV": {"HSE06": {"amorphous InGaZnO₄": {"valence": 0.0, "conduction": 2.62}, "amorphous Al₂O₃": {"valence": 0.21, "conduction": 5.65}}, "HISS": {"amorphous InGaZnO₄": {"valence": 0.0, "conduction": 3.55}, "amorphous Al₂O₃": {"valence": 0.14, "conduction": 6.65}}, "TASK": {"amorphous InGaZnO₄": {"valence": 0.0, "conduction": 2.47}, "amorphous Al₂O₃": {"valence": 0.1, "conduction": 6.22}}, "r²SCAN": {"amorphous InGaZnO₄": {"valence": 0.0, "conduction": 1.51}, "amorphous Al₂O₃": {"valence": 0.18, "conduction": 4.55}}}, "lowest held charges as the Fermi level rises through the gap of amorphous InGaZnO₄": {"HSE06": ["0"], "HISS": ["0"], "TASK": ["0"], "r²SCAN": ["0"]}, "charge_states": [{"charge": "0", "formation_energy_eV": {"HSE06": 3.16, "HISS": 3.35, "r²SCAN": 3.22}, "in_HSE06": {"net_spin_moment_mu_B": 0, "atoms": [{"atom": "Ga271", "bonds_angstrom": {"O207": 1.839, "O239": 1.845, "O196": 1.907, "O66": 1.957, "O213": 1.975}, "iao_charge": 1.15}], "new_bonds_angstrom": {"O66–Ga271": 1.96, "Al146–O213": 2.21, "O196–Ga271": 1.91, "O207–Ga271": 1.84, "O213–Ga271": 1.98, "O239–Ga271": 1.84}, "largest_move_of_a_host_atom_angstrom": {"within 5 Å": 0.22, "beyond": 0.08}, "included_correction_for_periodic_images_eV": 0.0, "near_atoms_angstrom": {"Ga271": [0.0, 0.0, 0.0], "O207": [0.44, 0.0, 1.79], "O239": [0.44, -1.75, -0.39], "O196": [-1.79, -0.66, 0.08], "O66": [1.75, 0.53, -0.71], "O213": [-0.54, 1.68, -0.89], "Al156": [-1.22, -2.44, -0.06], "Al186": [1.37, 2.14, -1.24], "Al162": [0.39, -1.72, 2.55], "Al167": [-1.19, 2.84, 0.33], "Al163": [3.07, -0.59, -0.94], "Al142": [2.01, 0.69, 2.51], "O201": [-0.21, 2.84, 1.76], "O212": [-0.9, -2.77, 1.67], "Al146": [-0.82, 1.51, -3.07], "O210": [-1.74, -2.33, -2.06], "Al176": [1.49, -3.17, -0.65]}}, "change of HSE06's formation energy in a cell of twice the area, eV": -0.01}], "to_add_to_HSE06's_formation_energies_eV": {"with Al from amorphous Al₂O₃ that is in equilibrium with the element O": -7.49}, "charges_tried_and_not_held": {"HSE06": {"−1": "an electron lay in the stack's own empty states, wholly or in part"}, "r²SCAN": {"+2": "a hole lay in the stack's own filled states, wholly or in part", "+1": "the charge or a change of bonds went elsewhere in the stack", "−1": "an electron lay in the stack's own empty states, wholly or in part"}}, "agreement_of_the_functionals": {"formation_energies_of_one_sign": "1 of 1"}, "run_times": ["r²SCAN relaxation in our DFT code, 8 runs (270 atoms): 71 to 1,838 s each on 16 vCPUs (AMD EPYC, Intel Xeon, Intel Xeon Platinum 8488C).", "search of the defect's forms with the learned potential PET-MAD, 2 runs (270 atoms): 145 to 234 s each on 16 vCPUs (Intel Xeon).", "r²SCAN single point with a search for lower states in our DFT code, 2 runs (270 atoms): 135 to 146 s each on 16 vCPUs (AMD EPYC).", "r²SCAN rough single points on the proposed forms in our DFT code (270 atoms): 90 s on 16 vCPUs (AMD EPYC).", "relaxations with a learned potential, and not DFT, 2 runs (270 atoms): 6 to 15 s each on one shared H100.", "HSE06 relaxation in our DFT code (270 atoms): 19 s on one H200.", "HSE06 single point with a search for lower states in our DFT code (270 atoms): 35 s on one H200.", "HSE06 relaxation in our DFT code (270 atoms): 272 s on 16 vCPUs (AMD EPYC).", "HSE06 relaxation in our DFT code (270 atoms): 1,019 s on 32 vCPUs (AMD EPYC 9755).", "HSE06 single point with a search for lower states in our DFT code (270 atoms): 2,349 s on 32 vCPUs (Intel Xeon).", "HISS single point with a search for lower states in our DFT code, 2 runs (270 atoms): 51 to 63 s each on one H100.", "TASK single point with a search for lower states in our DFT code (270 atoms): 13 s on one H100.", "TASK single point with a search for lower states in our DFT code (270 atoms): 129 s on 16 vCPUs (AMD EPYC).", "HSE06 relaxation in our DFT code (540 atoms): 555 s on 60 vCPUs (Intel Xeon).", "HSE06 relaxation in our DFT code (540 atoms): 34 s on one H100."]}